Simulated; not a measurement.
{"formula": "In2SiTe", "space_group": "I-42d", "property": "electronic permittivity and Born charges", "method": {"name": "HSE06 perturbation theory, with the ions held, on the structure from r²SCAN+rVV10", "program": "dft", "known_error": "In our tests of HSE06 on 19 crystals without moments, the electronic permittivity was typically 2% from the measured one, and at worst 35% too low."}, "notes": ["Those differ slightly, which adds to the error of any difference between the runs, and can by itself fail a check.", "The structure's stability wasn't tested in HSE06.", "The values leave out spin–orbit coupling.", "The remaining notes are on the crystal's structure and ground state.", "Without spin–orbit coupling, a narrow gap in r²SCAN+rVV10 of a compound of Sb, Te, Hg or Tl can be too wide as well as too narrow.", "With spin–orbit coupling a gap in r²SCAN+rVV10 is usually too narrow, so it needn't be nearer the real one than the gap without."], "caution": "Some of these results are doubtful; see the notes after them.", "structure": {"cell": {"a": 6.312, "c": 12.643}, "sites": [["In", "8d", 0.2011, 0.25, 0.125], ["Si", "4a", 0, 0, 0], ["Te", "4b", 0, 0, 0.5]], "relaxed_in": "r²SCAN+rVV10", "starting_structure": "a calculated one from the Alexandria database"}, "values": {"electronic_permittivity": null, "refractive_index": null, "principal_refractive_indices": null, "birefringence": null, "reflectance_below_the_gap": null, "electronic_polarisability_Å3_per_formula_unit": null, "electronic_permittivity_tensor": null, "born_charges_e": null}, "ground_state": {"method": "r²SCAN+rVV10", "program": "dft", "energy_above_hull_meV_per_atom": 81, "magnetic_order": "none"}, "notes_on_the_results": {"notes": ["The numbers that follow are only as calculated, and are too unsure to count as results. The response to a field didn't converge with the k-points of our usual mesh, and no finer one was run.", "Electronic permittivity ε∞, with the ions held: 10.12 in the plane of a and b and 10.04 along c, with a mean of 10.09. Well below the gap and above the vibrations, the mean gives a refractive index of 3.177, and the birefringence is 0.011, with the lower index for a field along c.", "Born charges in e, as means over directions: In +2.25 (principal values +1.97, +2.32 and +2.44), Si −1.55, Te −2.94.", "Where the gap without exact exchange is narrow or closed, as it is here, HSE06's electronic permittivity can be far off."]}, "run_times": {"this_property": ["HSE06 single point (8 atoms, 32 k-points): 14 s on 16 vCPUs (AMD EPYC).", "HSE06 DFPT permittivity and Born charges with their ground state (8 atoms, 32 k-points): 7.0 min on 32 vCPUs (AMD EPYC).", "r²SCAN DFPT permittivity and Born charges with their ground state (8 atoms, 32 k-points): 1.9 min on 4 vCPUs (AMD EPYC).", "r²SCAN DFPT permittivity and Born charges with their ground state (8 atoms, 5×5×5 k-mesh, 7×7×7 k-mesh for the density and further k-points of its own for the field's response): 91 s on 16 vCPUs (AMD EPYC).", "Together these used 4.3 vCPU-hours."]}}